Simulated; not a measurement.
{"formula": "La2MgGeO6", "space_group": "R-3", "property": "point defect", "of": {"defect": "Zr on La's site"}, "method": {"name": "HSE06 supercell at one k-point, with the atoms held where r²SCAN left them after a search in PBEsol, and corrected for its size", "program": "VASP 6.6.1, with our DFT code for the band gap and the permittivities, and pydefect 0.10.1 for the correction", "known_error": "Twenty donors' levels were 0.13 eV from measured ones on average, but the eight deeper than 0.1 eV were 0.3 off and the worst 1.2."}, "notes": ["Charges from +1 to −3 were calculated, in a supercell of 70 atoms whose images lie 9.5 Å apart. There, at one mean-value k-point, away from Γ, VASP relaxed 19 defect structures with PBEsol, and then, with r²SCAN, the best at each charge that the defect held. A relaxation stops, often at its first step in the second functional, once it is predicted to gain under 4 meV more in the first or 8 meV in the second, and that gain is counted. One that runs out of steps may have up to 50 meV left. The size correction (after Kumagai and Oba) uses a static permittivity of 22 to 33 by axis.", "The remaining notes are on the crystal's structure and ground state.", "The gap in r²SCAN is typically 20 to 30% too narrow, by our tests."], "caution": "Some of these results are doubtful; see the notes after them.", "structure": {"cell": {"a": 5.521, "c": 13.334}, "sites": [["La", "6c", 0, 0, 0.2506], ["Mg", "3a", 0, 0, 0], ["Ge", "3b", 0, 0, 0.5], ["O", "18f", 0.0148, 0.4494, 0.2477]], "relaxed_in": "r²SCAN", "starting_structure": "a measured one from the Crystallography Open Database"}, "values": {"host_band_gap_eV": 6.0, "stable_charges": [1, 0, -1, -2, -3], "transition_levels": [{"charges": "+1/0", "above_valence_band_eV": 4.97, "below_conduction_band_eV": 1.02}, {"charges": "0/-1", "above_valence_band_eV": 5.3, "below_conduction_band_eV": 0.7}, {"charges": "-1/-2", "above_valence_band_eV": 5.6, "below_conduction_band_eV": 0.39}, {"charges": "-2/-3", "above_valence_band_eV": 5.87, "below_conduction_band_eV": 0.12}]}, "ground_state": {"method": "r²SCAN", "program": "our DFT code", "energy_above_hull_meV_per_atom": 0, "magnetic_order": "none"}, "notes_on_the_results": {"notes": ["VASP then ran HSE06 on five of the defect's structures and on the perfect cell, with the atoms held. Those are the states that were stable in r²SCAN or might become so, and the hybrid hasn't tested any other charge. The valence-band top is the perfect cell's highest level, moved by r²SCAN's step from its k-point to the true top, and the gap of 6.0 eV is HSE06's by our DFT code.", "As the Fermi level rises through the gap, the defect's charge goes from +1 to 0, then −1, then −2, then −3. (+1/0) lies 4.97 eV above the valence-band top and 1.02 eV below the conduction-band bottom. (0/−1) lies 5.30 eV above the valence-band top and 0.70 eV below the conduction-band bottom. (−1/−2) lies 5.60 eV above the valence-band top and 0.39 eV below the conduction-band bottom. (−2/−3) lies 5.87 eV above the valence-band top and 0.12 eV below the conduction-band bottom.", "Counting from the valence-band top, the study from r²SCAN's energies, in the same gap, has (+1/0) at 4.96 eV; (0/−1) at 5.34 eV; (−1/−2) at 5.56 eV; (−2/−3) at 5.64 eV.", "At a charge of +1, it has 6 O at 2.12 to 2.25 Å, where La had 9 O at 2.44 to 2.78 Å (of which 3 O are now 3.29 Å away), and lies 0.4 Å off the site. At a charge of 0, with one unpaired electron and 88% of the atoms' spin on one Zr, it has 6 O at 2.14 to 2.35 Å, where La had 9 O at 2.44 to 2.78 Å (of which 3 O are now 3.26 to 3.42 Å away), and lies 0.5 Å off the site. At a charge of −1, it has 6 O at 1.95 to 2.58 Å, where La had 9 O at 2.44 to 2.78 Å (of which 3 O are now 3.03 to 3.32 Å away), and lies 0.4 Å off the site, and one O atom has moved 0.7 Å towards the defect's site. At a charge of −2, with one unpaired electron and 86% of the atoms' spin on one Zr, it has 6 O at 2.00 to 2.58 Å, where La had 9 O at 2.44 to 2.78 Å (of which 3 O are now 2.95 to 3.34 Å away), and lies 0.4 Å off the site, and 2 O atoms have moved 0.6 to 0.7 Å off their sites. At a charge of −3, it has 7 O at 2.02 to 2.54 Å, where La had 9 O at 2.44 to 2.78 Å (of which 3 O are now 3.25 to 3.61 Å away), and lies 0.8 Å off the site, and one O atom has moved 0.9 Å towards the defect's site.", "Where Zr has a partly filled d or f shell, its levels are less sure, since its structures and spins are r²SCAN's, and a hybrid too can misplace such a shell. Much of the conduction-band bottom lies on La, whose 4f levels r²SCAN misplaces, so the defect's levels are less sure than usual. That near the conduction-band bottom, and at so high a charge, (−2/−3) may not lie in the gap at all, given the error of the correction for the cell's size.", "Places off the site weren't searched at a charge of +1, and so small an ion may lie lower at one. Only the nearest neighbours are listed, so longer bonds may be left out.", "HSE06 often makes so wide a gap too narrow, by a few tenths of an eV or, in the widest, by over 2 eV, so levels may lie further from one edge or both than is given, and one just inside the true gap may be missed.", "The remaining notes are on the crystal's structure and ground state.", "The crystal's relaxation began in space group R3 with 10 atoms in the primitive cell, and ended within 0.03 Å of the higher symmetry of space group R-3."]}, "run_times": {"this_property": ["Our DFT code, r²SCAN single point, 2 runs (10 atoms): 4 s (80 k-points) and 6 s (7×7×7 k-mesh) on 4 vCPUs (AMD EPYC).", "Our DFT code, HSE06 single point with band energies (10 atoms, 50 k-points, bands at 3 k-points): 28 s on 16 vCPUs (AMD EPYC).", "Our DFT code, r²SCAN single point with band energies (10 atoms, 162 k-points, bands at 4 k-points): 7 s on 4 vCPUs (AMD EPYC).", "Our DFT code, r²SCAN DFPT Γ-point phonons, permittivity and Born charges with their ground state (10 atoms, 80 k-points, further k-points of its own for the field's response): 17 s on 16 vCPUs (AMD EPYC).", "pydefect, finite-size charge corrections, 24 runs: 2 to 3 s each on 4 vCPUs (AMD EPYC), summing to 58 s.", "Its runs, timed or not, include those on the perfect crystal, and the semilocal search for the defect's structures."]}}